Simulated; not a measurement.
{"formula": "HoSe", "space_group": "Fm-3m", "property": "shifts of the vibrations at Γ with pressure", "method": {"name": "harmonic modes at Γ, from force constants by perturbation theory in r²SCAN, in cells with 2% less and more volume, with the shape and atoms relaxed", "program": "Our DFT code, with our own scripts for the modes and their slopes", "known_error": "In our only test on a metal, Sb, the slope was nearly twice the measured one, while in 14 insulators without moments, half of 62 measured slopes, all under 10 cm⁻¹ per GPa, were met within 0.4."}, "notes": ["A Grüneisen parameter is −d ln ν/d ln V, and a slope is that times the frequency over the bulk modulus, both at zero pressure and 0 K.", "In our tests on 20 non-magnetic metals in r²SCAN, 1.5 times the k-points along each axis changed the highest line's Grüneisen parameter by 3% or less in 18, and by 10 and 14% in the other two.", "In our tests, two codes' Grüneisen parameters differed by up to 0.15 for lines above 170 cm⁻¹, and mostly by up to 0.4 for those from 90 to 150, and none under 90 was compared.", "The k-points can move a metal's low modes far: in our tests a denser mesh raised one by half in one metal, and made a large imaginary one real in another.", "Our tests of these vibrations against measurement had no crystal with a partly filled 4f shell in the core.", "The remaining notes are on the crystal's structure and ground state.", "A real form can lie above another if it is made at high pressure or temperature. DFT can also misrank two forms, as r²SCAN puts rutile above anatase, and hcp Co above bcc.", "Ho is calculated as trivalent, with its 4f electrons held in the core, so their moment and levels are left out. Its PAW file is pslibrary's, regenerated with an added f projector that was set by agreement with VASP."], "caution": "Some of these results are doubtful; see the notes after them.", "values": {"highest_mode_slope_cm-1_per_GPa": 4.0, "highest_mode_gruneisen_parameter": 1.95, "least_gruneisen_parameter_of_modes_from_50_cm-1": 1.95, "modes": [{"frequency_cm-1": 188, "symmetry": "T1u", "allowed_in": "infrared", "gruneisen_parameter": 1.95, "slope_cm-1_per_GPa": 4.0, "kinetic_energy_and_motion": "Se 68%, Ho 32%"}], "bulk_modulus_GPa": 90}, "structure": {"cell": {"a": 5.701}, "sites": [["Ho", "4a", 0, 0, 0], ["Se", "4b", 0.5, 0.5, 0.5]], "relaxed_in": "r²SCAN", "starting_structure": "a measured one from the Crystallography Open Database"}, "ground_state": {"method": "r²SCAN", "program": "our DFT code", "energy_above_hull_meV_per_atom": 7, "magnetic_order_without_4f_moments": "none"}, "notes_on_the_results": {"notes": ["If it's really a metal, free electrons largely hide the infrared lines.", "A separate calculation of its harmonic spectrum, by frozen waves, found no imaginary mode at its own wavevectors.", "The remaining notes are on the crystal's structure and ground state.", "The crystal lies 7 meV per atom above another structure of this formula, one from OQMD in space group P6_3/mmc."]}, "run_times": {"this_property": ["Our DFT code, r²SCAN relaxation in a fixed cell, 3 runs (2 atoms, 17×17×17 k-mesh, 1 step): 9 to 13 s each on 4 vCPUs (Intel Xeon), summing to 35 s.", "Our DFT code, r²SCAN DFPT Γ-point phonons with their ground state, 3 runs (2 atoms, 16×16×16 k-mesh): 34 to 50 s each on 16 vCPUs (Intel Xeon), summing to 2.0 min.", "Together these used 34 vCPU-minutes."]}}